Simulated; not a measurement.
{"formula": "Zn2(BO3)(OH)", "space_group": "P2_1", "property": "relaxed structure and formation energy", "method": {"name": "r²SCAN", "program": "dft", "known_error": "On oxides and halides in our tests, it missed measured formation enthalpies by 0.07 eV per atom and volumes by 1% on average. Its competing phases and elements may have used one too. Put on one zero, their energies agreed within 0.13 meV per atom in nine of ten, but about one magnetic run in fifty ended in another state."}, "notes": ["The hull is built from a list of measured and predicted phases of these elements, in the same method. Most of those were relaxed by a learned potential and then loosely by DFT, which in a few left the potential's cell as it was.", "A label such as Zn1 counts that element's sites, in the structure's order.", "The formation energy is relative to hcp Zn, H₂ molecules, α-rhombohedral B and O₂ molecules.", "Our list of phases has no other structure of this formula, so none was compared.", "The gap in r²SCAN is typically 20 to 30% too narrow, by our tests."], "values": {"formation_energy_eV_per_atom": -1.838, "energy_above_hull_meV_per_atom": 9, "cohesive_energy_eV_per_atom": 4.69, "band_gap_eV": 3.58, "gap_is_direct": false, "least_direct_gap_eV": 3.77, "density_g_per_cm3": 3.65, "volume_Å3_per_atom": 11.75, "magnetic_order": "none", "dimensions_of_bonding": 3, "is_polar": true, "nearest_neighbours_Å": {"H–O": 0.98, "B–O": 1.37, "Zn–O": 1.93}, "neighbours": {"Zn1 and Zn2": "4 O at 1.93 to 2.00 Å [ZnO₄ tetrahedron, angles 102 to 128°]", "H": "1 O at 0.98 Å, facing 1 O at 1.98 Å (O–H···O 176°)", "B": "3 O (2 at 1.37 and 1 at 1.38 Å)", "O1": "1 H at 0.98 Å and 2 Zn at 1.94 and 1.95 Å (Zn–O–Zn 118°)", "O2, O3 and O4": "1 B at 1.37 to 1.38 Å and 2 Zn at 1.93 to 2.00 Å"}, "shortest_distances_of_other_pairs_Å": {"Zn–Zn": 3.1}, "lowest_mixture_of_other_formulas": [{"formula": "Zn4B6O13", "space_group": "I-43m", "share_of_atoms": 0.479, "formation_energy_eV_per_atom": -2.308, "structure_is_from": "the Materials Project"}, {"formula": "Zn(OH)2", "space_group": "P2_12_12_1", "share_of_atoms": 0.312, "formation_energy_eV_per_atom": -1.282, "structure_is_from": "the Materials Project"}, {"formula": "ZnO", "space_group": "P6_3mc", "share_of_atoms": 0.208, "formation_energy_eV_per_atom": -1.636, "structure_is_from": "the Materials Project"}], "energy_above_that_mixture_meV_per_atom": 9}, "measured": ["Measured: band gap 5.33 eV (powder, 295 K, diffuse reflectance).", "Measured: formation enthalpy -3030 kJ/mol for Zn4B2H2O8 (powder, solution calorimetry in hydrochloric acid).", "Measured: formation enthalpy -3030 kJ/mol for Zn4B2H2O8, or -1.963 eV/atom (powder, solution calorimetry in hydrochloric acid)."], "structure": {"cell": {"a": 5.668, "b": 4.922, "c": 6.808, "beta": 98.31}, "sites": [["Zn", "2a", 0.0572, 0, 0.1454], ["Zn", "2a", 0.4273, 0.5171, 0.6277], ["H", "2a", 0.0208, 0.6783, 0.5345], ["B", "2a", 0.3268, 0.5021, 0.2078], ["O", "2a", 0.0822, 0.5174, 0.6089], ["O", "2a", 0.1553, 0.6375, 0.0816], ["O", "2a", 0.3456, 0.2243, 0.1922], ["O", "2a", 0.4719, 0.6376, 0.3549]], "relaxed_in": "r²SCAN", "before_relaxation": {"source": "a calculated one from the Open Quantum Materials Database", "space_group": "P2_1", "cell": {"a": 5.635, "b": 4.922, "c": 6.687, "beta": 97.64}, "sites": [["Zn", "2a", 0.0618, 0, 0.1476], ["Zn", "2a", 0.4212, 0.5179, 0.6297], ["H", "2a", 0.0124, 0.6791, 0.5228], ["B", "2a", 0.3374, 0.5014, 0.2006], ["O", "2a", 0.0706, 0.5099, 0.5947], ["O", "2a", 0.1634, 0.6384, 0.076], ["O", "2a", 0.356, 0.2227, 0.1805], ["O", "2a", 0.4851, 0.6327, 0.3506]]}}, "notes_on_the_results": {"notes": ["DFT reaches this structure both by itself and after a learned potential has taken the relaxation's first steps. No distortion of lower symmetry was looked for, except any that an order of spins or orbitals brings, so the crystal may be unstable against one.", "Through its 4 O, each Zn shares corners with 4 Zn (Zn–O–Zn 106 to 118°) and 3 B. Through its 3 O, B shares corners with 6 Zn.", "The relaxed crystal is itself among the listed phases, one from OQMD.", "No moments survive from a start with parallel spins.", "The band gap is indirect, from a point near k = (0.21, 0.36, −0.23) to Γ. The least direct gap lies at Γ. Here k is in the reciprocal axes of the conventional cell."]}, "run_times": {"relaxation_and_ground_state": ["r²SCAN single point, 3 runs (16 atoms): from 11 s (48 k-points, spin-polarised) to 19 s (200 k-points) on 4 vCPUs (Intel Xeon), summing to 44 s.", "r²SCAN relaxation, 2 runs (16 atoms, 7 steps): 10 s (36 k-points) and 17 s (48 k-points) on 4 vCPUs.", "r²SCAN single point with band energies, 2 runs (16 atoms, 48 k-points): 23 s (bands at 121 k-points) and 32 s (bands at 39 k-points) on 4 vCPUs.", "Together these used 8.4 vCPU-minutes."]}}